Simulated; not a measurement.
{"step": "Cu(acac)2* → Cu(acac)* + acac*", "covered_by": "Al*, 29 in the cell, or 15.9 a nm²", "abbreviations": {"acac": "acetylacetonate, C5H7O2"}, "face": "θ-CuAl₂(001)", "about": "Part of a network of reactions for the thermal atomic layer deposition of CuAl2 on itself. The slab was cut from the crystal at rev-vdW-DF2's lattice (a = 6.044, c = 4.870 Å), and is 7.1 Å thick, with its lowest 55% of atoms held and Al outermost. In rev-vdW-DF2 it had the lowest surface energy of 29 endings of 9 low-index faces that aren't polar, each in its smallest cell, at chemical potentials midway between those of the film's equilibria with its two neighbouring solids. In rev-vdW-DF2's tests of this slab with Cl, CO and an adatom, a finer k-mesh than the energies' moved an energy of adsorption by up to 0.07 eV (5.8%), a wider cell (where the site was the same) by 0.02 eV (1.8%), and more held layers by 0.10 eV (8.0%), where the percentages are of those energies' mean size. The film is taken to be this form of the crystal, though it may grow in another, or be amorphous.", "method": "Plane-wave PAW DFT in our DFT code. rev-vdW-DF2 made the structures and vibrations, from starts that learned potentials proposed, and r²SCAN+rVV10, optB88-vdW and RPBE are single points on those structures. optB88-vdW is close kin to rev-vdW-DF2, so their agreement shows little. RPBE has no dispersion, so it binds large fragments too weakly, to the slab and to each other. A star marks what is adsorbed. Energies are electronic, with no zero-point energy unless they say so. PET-MAD ran with D3 dispersion. The slab is Al80Cu30, with its lowest 60 atoms held, in a cell of 1.83 nm² by 30 Å, with a dipole correction. Its k-mesh is 2×2 shifted for structures and 3×3 for energies, which are extrapolated from a Gaussian smearing of 0.2 eV. Each energy had a search for lower electronic states. rev-vdW-DF2's also tested for a magnet, and the other methods have spin only where it found one. In a bond or a structure the slab's atoms are marked (s) and the layer's (l), and z is from the slab's highest atom under the layer alone. Atoms count as bonded within 1.22 times the sum of their covalent radii plus 0.1 Å, and hollows of different stacking aren't told apart. Wavenumbers are with the slab held still, so by the reduced mass the stretch of a bond to one of its atoms is too low, by up to about half where that atom is much the lighter. The layer is held still too, so the stretch of a heavy atom's bond to one of its light atoms can be several times too low. The layer serves as the surface. Its atoms stay near their places in the lowest arrangement found in which all touch the slab, and none of the slab's moves by over about 1.8 Å. Each energy is taken against that layer alone. Whatever the equation names is added to the whole layer. Whether such a layer would form, or last at a process's temperature, isn't tested here. Each reactant and product is at its lowest found, in a cell of its own with the whole layer. But Cu(acac)2* was sought by landing the free molecule, so a lower form may lie behind a barrier. A path may pass through such a form, and the values still count from the given one.", "the_layer_alone_in_rev-vdW-DF2": {"copies_by_their_bonds": {"Al to 4 Al and 1 Cu": 9, "Al to 2 Al": 7, "Al to 1 Al": 7, "no bond to the slab": 3, "Al to 3 Al": 2, "Al to 3 Al and 1 Cu": 1}, "contacts_of_bonding_length_between_copies": {"Al–Al": 73}}, "search": "The learned potential PET-MAD began 64 scans, and refined the lowest. DFT tried 2 of its lowest paths, and a lower one may exist. Moves between sites are taken to be faster than the step.", "known_errors": ["Against 15 barriers of small molecules on Ru, Rh, Ir and NiAl, derived from measurements (three are those of functionals that match molecular beams, one of them RPBE), the mean absolute error was 0.41 eV (46% of the mean size) in rev-vdW-DF2, 0.50 (55%) in r²SCAN+rVV10, 0.35 (39%) in optB88-vdW and 0.16 (18%) in RPBE. On average rev-vdW-DF2 put the 7 from the gas 0.56 eV (77%) too low, the 5 splittings on the surface 0.29 eV (31%) too low and the 3 recombinations 0.28 eV (22%) too high. In rev-vdW-DF2, 29 differences between them of over 0.2 eV (0.87 on average) were 58% off, and 86% had the right sign. So rev-vdW-DF2 missed our pass mark (0.2 eV and 25%, with differences under 50% off and 85% right in sign). RPBE met it. Trends between faces are barely tested. No measured case had a halogen, a precursor or a large ligand, or was on Mo or a silicide.", "In all 26 whole reactions that were checked against tabulated enthalpies (of metal halides, carbonyls and RuO₄), all four methods put the way from the gaseous precursor to the film too far uphill, by a mean 1.6 to 1.9 eV a molecule (47% to 57% of the mean size). Their spread doesn't show this error, and how it's shared among the steps is unknown.", "That check is of clean faces. Among spectators only two values were checked, water's binding among O on Ru and CO's barrier to burning among O on Rh (with 0.44 of a layer, against the measured 0.5), and the mean absolute error was 0.18 eV (20% of the mean size) in rev-vdW-DF2, 0.33 (37%) in r²SCAN+rVV10, 0.18 (21%) in optB88-vdW and 0.27 (30%) in RPBE. These are too few for a pass.", "A lower arrangement may exist. A fragment that is no step's reactant has seldom had such a start.", "Of 161 random states and tops on covered faces, a search twice as long from another seed found one lower by over 0.1 eV for 29 (18%), by 1.12 eV at most, and only a higher one for 25. It found one for 1 of the 2 that had none.", "In 14 random cases with no spin in the narrower cells, VASP's r²SCAN+rVV10 gave the saddles' heights over their two ends within 0.008 eV of this program's on average (1.0% of their mean size), and 0.04 eV at worst."], "outcome": "The top is a saddle that was converged on DFT's forces, with a negative curvature along its mode. DFT relaxations from its two sides gave the structures before and after it. Those could stop at 0.05 eV/Å, so either may be a shelf and no true minimum. The saddle's mode hardly changes the reacting Cu–O distance, so it's mainly another motion, such as a turn, a slide or an approach to the slab.", "top_above_the_reactants_eV": {"covered": {"rev-vdW-DF2": 0.01, "r²SCAN+rVV10": 0.04, "optB88-vdW": 0.01, "RPBE": 0.02, "range": "0.03 eV, of values near zero (0.03 eV without RPBE)"}, "clean": {"rev-vdW-DF2": 0.43, "r²SCAN+rVV10": 0.55, "optB88-vdW": 0.45, "RPBE": 0.27}}, "top_above_the_free_molecule_eV": {"covered": {"rev-vdW-DF2": -4.29, "r²SCAN+rVV10": -4.34, "optB88-vdW": -4.52, "RPBE": -2.55, "range": "1.97 eV, 50% of their mean size (0.23 eV without RPBE)", "signs": "agree"}, "clean": {"rev-vdW-DF2": -4.19, "r²SCAN+rVV10": -4.18, "optB88-vdW": -4.51, "RPBE": -1.93}}, "rise_of_the_top_from_the_clean_face_eV": {"rev-vdW-DF2": -0.1, "r²SCAN+rVV10": -0.16, "optB88-vdW": -0.01, "RPBE": -0.61, "range": "0.60 eV, 273% of their mean size (0.15 eV without RPBE)", "signs": "too near zero to tell"}, "rates": {"about": "By transition-state theory, at kT/h over the highest in free energy of the top and the two sides, with no tunnelling, diffusion or count of equivalent paths. Where two fragments meet, a constant is per site, and is to be multiplied by both coverages. The adsorbate's atoms vibrate harmonically on a rigid slab, with imaginary modes and those under 50 cm⁻¹ raised to that, which understates the entropy of what is loosely bound. They leave out the layer's own vibrations and the entropy of its arrangements. The products apart have no energy here, so no rise to them is counted.", "°C": [200, 300, 400], "forward": {"rev-vdW-DF2_zero_point_change_to_the_top_eV": -0.01, "rev-vdW-DF2_prefactor_over_the_top_at_300_°C_per_s": "2.0e+12", "log10_rate_constant_per_s": {"rev-vdW-DF2": [12.2, 12.3, 12.3], "r²SCAN+rVV10": [11.9, 12.0, 12.1], "optB88-vdW": [12.3, 12.3, 12.3], "RPBE": [12.1, 12.2, 12.2], "range": [0.4, 0.3, 0.2], "range_without_RPBE": [0.4, 0.3, 0.2]}}, "from_the_gas": {"about": "Of an ideal gas that is trapped at every collision, and then either leaves or takes this step, on 15 sites a nm².", "collisions_per_site_and_s_at_10_Pa": [5000.0, 4500.0, 4200.0], "log10_chance_per_collision": {"rev-vdW-DF2": [0.0, 0.0, 0.0], "r²SCAN+rVV10": [0.0, 0.0, 0.0], "optB88-vdW": [0.0, 0.0, 0.0], "RPBE": [0.0, 0.0, 0.0], "range": [0.0, 0.0, 0.0], "range_without_RPBE": [0.0, 0.0, 0.0]}}}, "in_rev-vdW-DF2": {"apart": {"Cu(acac)2*": "Cu to 4 Al; O to 1 Al (×3)"}, "along_the_path": {"before": {"eV_against_the_top_on_the_structures_mesh": -0.01, "parting_Cu1–O29_Å": 2.02, "bonded": "Cu to 4 Al; O to 1 Al (×3)"}, "top": {"eV_against_the_top_on_the_structures_mesh": 0.0, "parting_Cu1–O29_Å": 2.06, "bonded": "Cu to 4 Al; O to 1 Al (×3)"}, "after": {"eV_against_the_top_on_the_structures_mesh": -0.61, "parting_Cu1–O29_Å": 3.46, "bonded": "Cu to 6 Al; O to 1 Al (×4)"}}, "at_the_top": {"bonds_to_the_slab_Å": {"Cu1–Al(l)": [2.4, 2.49, 2.5, 2.56], "O7–Al(l)": [1.85], "O15–Al(l)": [1.89], "O21–Al(l)": [1.8]}, "own_bonds_Å": {"C2–C6": 1.49, "C6–O7": 1.3, "C6–C8": 1.41, "C8–C10": 1.4, "C10–C11": 1.49, "Cu1–O15": 2.2, "C10–O15": 1.31, "C16–C20": 1.5, "C20–O21": 1.31, "C20–C22": 1.39, "C22–C24": 1.43, "C24–C25": 1.51, "Cu1–O29": 2.06, "C24–O29": 1.27}, "bader_charge_e": -2.67, "bader_charges_e": {"Cu1": -0.74, "C2": 0.01, "C6": 0.73, "O7": -1.31, "C8": -0.04, "C10": 0.67, "C11": 0.01, "O15": -1.3, "C16": 0.02, "C20": 0.69, "O21": -1.35, "C22": -0.06, "C24": 0.82, "C25": -0.0, "O29": -1.17}, "work_function_eV": {"the_layer_alone": 4.29, "with_it": 3.42}, "wavenumbers_cm-1": "6i 32 33 45 48 61 67 79 98 100 112 115 127 129 134 143 154 170 180 194 214 231 259 272 276 375 406 408 448 506 515 536 560 613 627 639 668 778 784 915 924 927 933 992 997 1001 1005 1007 1009 1010 1012 1167 1176 1235 1278 1329 1332 1343 1344 1347 1370 1397 1404 1412 1414 1416 1417 1424 1433 1471 1488 1524 1547 2904 2906 2924 2924 2981 2986 2989 2992 3034 3047 3050 3051 3097 3118", "structure_Å": "Cu1 0.00 0.00 3.72; C2 0.74 5.98 6.26; H3 0.41 6.72 5.51; H4 0.17 6.14 7.19; H5 1.81 6.16 6.44; C6 0.55 4.61 5.69; O7 1.35 4.30 4.72; C8 -0.46 3.76 6.17; H9 -1.10 4.11 6.97; C10 -0.63 2.44 5.72; C11 -1.66 1.53 6.29; H12 -1.18 0.60 6.62; H13 -2.37 1.26 5.49; H14 -2.20 1.99 7.12; O15 0.10 1.94 4.75; C16 4.99 -1.11 6.43; H17 5.36 -0.12 6.73; H18 5.62 -1.44 5.59; H19 5.09 -1.81 7.26; C20 3.58 -0.98 5.95; O21 3.40 -0.07 5.03; C22 2.58 -1.82 6.43; H23 2.88 -2.61 7.11; C24 1.18 -1.71 6.15; C25 0.24 -2.78 6.65; H26 0.75 -3.58 7.20; H27 -0.53 -2.32 7.30; H28 -0.29 -3.21 5.79; O29 0.67 -0.73 5.53; Al(l) 0.66 -1.66 2.11; Al(l) 0.23 0.96 1.43; Al(l) 2.54 -0.13 3.44; Al(l) -2.00 -0.60 2.34; Al(l) 1.00 2.99 3.47"}}, "notes": ["On the clean face, the Cu–O distance is already 2.24 Å in the minimum before the saddle, which is past what counts as a bond. "], "doubts": ["Some of these results are doubtful; see the notes after them."], "notes_on_the_results": {"doubts": ["Cu(acac)2* is 0.62 eV higher in rev-vdW-DF2 in the lowest pose found with no bond past the usual limit.", "In rev-vdW-DF2 2 of 4 starts of Cu(acac)2* didn't stay as they were. The lowest of those became Cu* + 2 acac*, 1.10 eV below the given state, which may be short-lived.", "On PET-MAD 40 of 112 starts of Cu(acac)2* broke up, so it may split as it lands. Its state is only the lowest that stayed whole.", "Cu(acac)2* on the clean face moves an atom of the slab by 0.89 Å, so it doesn't simply lie on the face as that was cut.", "On PET-MAD 29 of 64 starts of Cu(acac)2* on the clean face broke up, so it may split as it lands. Its state is only the lowest that stayed whole.", "The clean face's top moves an atom of the slab by 0.88 Å, so it doesn't simply lie on the face as that was cut."]}, "run_times": ["a search for a fragment's layers with the learned potential PET-MAD (140 atoms): 4,751 s on 16 vCPUs (AMD EPYC).", "anneals by molecular dynamics, and relaxations with a learned potential, and not DFT (139 atoms): 157 s on one shared H100.", "relaxations with a learned potential, and not DFT (139 atoms): 3 s on one shared H100.", "rev-vdW-DF2 relaxation of a slab in our DFT code, 5 runs (139 atoms): 76 to 296 s each on 16 vCPUs (AMD EPYC, Intel Xeon).", "rev-vdW-DF2 single point on a slab in our DFT code, with a search for lower electronic states, 2 runs (139 atoms): 48 to 547 s each on 16 vCPUs (AMD EPYC, Intel Xeon).", "a search for a fragment's poses with the learned potential PET-MAD (168 atoms): 3,592 s on 16 vCPUs (AMD EPYC).", "a search for a step's saddles with the learned potential PET-MAD (168 atoms): 5,950 s on 16 vCPUs (AMD EPYC).", "rev-vdW-DF2 search for a saddle and its ends in our DFT code, with the learned potential PET-MAD choosing the steps (168 atoms): 7,488 s on 16 vCPUs (Intel Xeon).", "a run of our DFT code that needed more memory, 2 runs (139 to 168 atoms): 347 to 433 s each on 16 vCPUs (Intel Xeon).", "rev-vdW-DF2 single point on a slab in our DFT code, with a search for lower electronic states, 2 runs (139 to 168 atoms): 211 to 243 s each on 32 vCPUs (AMD EPYC, Intel Xeon).", "r²SCAN+rVV10 single point on a slab in our DFT code, with a search for lower electronic states, 2 runs (139 to 168 atoms): 388 to 951 s each on 16 vCPUs (Intel Xeon).", "optB88-vdW single point on a slab in our DFT code, with a search for lower electronic states, 2 runs (139 to 168 atoms): 80 to 148 s each on 16 vCPUs (AMD EPYC).", "RPBE single point on a slab in our DFT code, with a search for lower electronic states, 2 runs (139 to 168 atoms): 115 to 186 s each on 16 vCPUs (Intel Xeon).", "rev-vdW-DF2 force constants of an adsorbate by finite differences in our DFT code, 5 runs (168 atoms): 1,083 to 2,124 s each on 16 vCPUs (AMD EPYC, Intel Xeon)."]}